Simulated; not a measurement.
{"material": "Pm-3m TiRu(110) on Imma BaAg₂(112)", "family": "joints between two conductors", "design": {"substrate": "BaAg2", "film": "TiRu", "fit": 1}, "method": "One abrupt interface between two stoichiometric slabs in vacuum, at 0 K, with the film strained to the substrate. Indices are on the axes of each space group's standard setting. Each crystal was relaxed beforehand in r²SCAN+rVV10 in VASP. The learned potential PET-MAD ranked its faces and endings, and with D3 chose the arrangement, and but for magnetic metals and some other magnets set the film's thinning and inner displacements and each slab's far face, which DFT holds as they are. r²SCAN+rVV10 in our DFT code (PAW, 480 eV, dipole correction) relaxed up to 6 Å on each side of the interface, and the same atoms of each slab alone, for up to three pairs of endings. The values are those of the pair with the highest work of separation less the cost of its two cuts, which is the potential's less what the bare slabs gain in DFT.", "check_against_measurements": {"summary": "The works were compared with published values for 30 pairs. The 6 pairs of solid elements, whose values rest on estimated surface energies, were 0.27 J/m² off (root mean square), but the 24 of a metal on a carbide, nitride or boride, mostly measured as liquid drops and then raised by 28% (the median by which the solid metals' calculated surface energies exceed their liquids' measured surface tensions), were 1.3 J/m² too high on average, and their differences hardly beat predicting none (1.15 against 1.26 J/m²). The work functions of 41 faces, nearly all of elements, were 0.31 eV off, and 0.11 eV too low on average. Works between other compounds, and the distance, are unchecked. About a fifth of the library was added after this comparison: most of its magnets, ordered alloys and semimetals, every crystal of over 24 atoms, and those with Pr, Nd or a noble gas.", "properties": {"work of separation": {"bar": "missed, with an error in a change of 1.18 J/m², against a bar of 0.45 and 1.44 for predicting no change", "least_change_taken_as_resolved": "1.45 J/m²"}, "contact potential": {"bar": "missed, with an error in a change of 0.41 eV, against a bar of 0.30 and 0.82 for predicting no change", "least_change_taken_as_resolved": "0.45 eV"}}}, "warnings": ["Nothing tests how far the two crystals would react in time, or whether this interface could be grown. Other faces, endings or oxygen contents can give very different values."], "substrate": {"formula": "BaAg2", "space_group": "Imma", "lattice_lengths_A": [4.95, 7.989, 8.359], "face": "(112)", "cells_in_the_ending": 1, "outer_planes_before_relaxing": "Ag, BaAg at 0.4 Å, BaAg at 1.2 Å, Ag at 1.6 Å", "on_the_relaxed_bare_face": "each element's outermost atom lies at a depth of 0.0 Å for Ag and 0.1 Å for Ba", "bare_work_function_eV": 2.82}, "film": {"formula": "TiRu", "space_group": "Pm-3m", "lattice_lengths_A": [3.064, 3.064, 3.064], "face": "(110)", "cells_in_the_ending": 1, "outer_planes_before_relaxing": "TiRu, TiRu at 2.2 Å", "on_the_relaxed_bare_face": "each element's outermost atom lies at a depth of 0.0 Å for Ti and 0.1 Å for Ru", "note": "The lattice lengths are the unstrained crystal's, and the bare levels the strained film's.", "bare_work_function_eV": 4.52}, "fit": "4 cells of TiRu(110) on 1 of BaAg₂(112), with [001] along [11-1], in 55.7 Å² and 72 atoms; the film is strained by +2.7% and +2.2% in the plane and −1.6% along its normal", "values": {"work_of_separation_J_per_m2": 2.22, "shortest_distance_across_A": 2.65, "contact_potential_eV": 1.7}, "standard_errors": {}, "definitions": {"work_of_separation_J_per_m2": "The energy to part the interface into two relaxed slabs, with the film still strained.", "shortest_distance_across_A": "The shortest distance between an atom of the substrate and one of the film.", "contact_potential_eV": "The film's work function less the substrate's, on the bare faces that join."}, "search": ["the learned potential PET-MAD, with D3's dispersion, relaxed 30 placings of 3 pairs of endings, and has a work of separation of 2.39 J/m² for this one", "BaAg₂ ends, before relaxing and in one cell of its face, in Ag, BaAg at 0.4 Å, BaAg at 1.2 Å, Ag at 1.6 Å", "TiRu ends, before relaxing and in one cell of its face, in TiRu, TiRu at 2.2 Å"], "other_endings": ["in the same DFT with BaAg₂ ending in BaAg, Ag at 0.5 Å, Ag at 1.8 Å, BaAg at 2.2 Å, which ranks 0.13 J/m² behind: contact potential +1.91 eV and work of separation 2.17 J/m², with a bare work function of 2.61 eV for BaAg₂ and Ru–Ag nearest across (its joined cell's furthest atom, of Ag, moved 2.71 Å; less sure, for a rearranged joined cell)", "in the same DFT with BaAg₂ ending in BaAg, BaAg at 0.9 Å, Ag at 1.3 Å, Ag at 2.6 Å, which ranks 0.20 J/m² behind: contact potential +1.92 eV and work of separation 2.10 J/m², with a bare work function of 2.60 eV for BaAg₂ and Ru–Ag nearest across (its joined cell's furthest atom, of Ba, moved 0.74 Å)"], "bonding": "shortest distance across 2.65 Å (Ti–Ag, the film's atom first); contacts within 1.17 times their covalent radii and 0.7 Å of both atoms' shortest: Ti–Ag 14.4 per nm² at 2.65–3.43 Å, Ru–Ag 10.8 per nm² at 2.80–3.23 Å, Ru–Ba 3.6 per nm² at 3.20–3.21 Å, Ti–Ba 3.6 per nm² at 3.25–3.28 Å", "structure": {"cell_A": [[6.289, 0.0, 0.0], [3.127, 8.863, 0.0], [0.0, 0.0, 35.84]], "symbols": "Ag Ba Ag Ag Ba Ag Ag Ba Ag Ag Ba Ag Ag Ba Ag Ag Ba Ag Ag Ba Ag Ag Ba Ag Ti Ru Ti Ru Ti Ru Ti Ru Ti Ru Ti Ru Ti Ru Ti Ru Ti Ru Ti Ru Ti Ru Ti Ru Ti Ru Ti Ru Ti Ru Ti Ru Ti Ru Ti Ru Ti Ru Ti Ru Ti Ru Ti Ru Ti Ru Ti Ru", "substrate_atoms": 24, "positions_from_the_learned_potential_A": [[6.51, 5.94, 6.63], [2.06, 0.15, 6.78], [2.09, 3.94, 7.02], [8.34, 7.98, 7.62], [5.18, 2.79, 7.7], [3.99, 5.96, 7.94], [2.05, 2.42, 9.37], [7.2, 5.64, 9.75], [3.97, 0.41, 9.82], [4.0, 4.55, 10.48], [3.91, 8.17, 10.68], [5.93, 2.49, 10.97], [7.15, 7.91, 12.37], [2.82, 2.27, 12.58], [2.74, 5.76, 12.92], [5.82, 1.15, 13.54], [5.81, 4.7, 13.5], [4.7, 7.82, 13.85], [3.22, 4.51, 16.01], [8.05, 7.52, 15.66], [5.0, 2.21, 16.22], [4.94, 6.7, 16.4], [1.88, 1.44, 15.95], [6.7, 4.45, 16.46], [4.97, 6.32, 29.21], [3.4, 8.53, 29.07], [4.96, 8.54, 27.15], [3.4, 6.32, 27.08], [4.96, 6.32, 24.97], [3.39, 8.54, 24.94], [4.96, 8.53, 22.87], [3.4, 6.32, 22.85], [4.96, 6.29, 20.67], [3.39, 8.53, 20.72], [4.96, 8.48, 18.66], [3.37, 6.31, 18.67], [8.11, 6.32, 29.21], [6.54, 8.53, 29.07], [8.11, 8.54, 27.15], [6.54, 6.32, 27.08], [8.11, 6.32, 24.97], [6.53, 8.54, 24.94], [8.1, 8.54, 22.86], [6.54, 6.32, 22.85], [8.1, 6.32, 20.69], [6.54, 8.54, 20.73], [8.1, 8.57, 18.68], [6.54, 6.35, 18.68], [1.83, 1.89, 29.21], [6.55, 4.1, 29.07], [1.83, 4.1, 27.15], [6.55, 1.89, 27.08], [1.83, 1.89, 24.97], [6.54, 4.1, 24.94], [1.82, 4.11, 22.86], [6.55, 1.89, 22.85], [1.83, 1.89, 20.69], [6.55, 4.11, 20.71], [1.88, 4.12, 18.65], [6.54, 1.88, 18.65], [4.98, 1.89, 29.21], [3.4, 4.1, 29.07], [4.97, 4.1, 27.15], [3.4, 1.89, 27.08], [4.97, 1.89, 24.97], [3.4, 4.1, 24.94], [4.97, 4.1, 22.86], [3.4, 1.89, 22.85], [4.98, 1.92, 20.66], [3.4, 4.1, 20.71], [4.93, 4.12, 18.52], [3.43, 1.88, 18.67]], "relaxed_positions_A": [[6.51, 5.94, 6.63], [2.06, 0.15, 6.78], [2.09, 3.94, 7.02], [8.34, 7.98, 7.62], [5.18, 2.79, 7.7], [3.99, 5.96, 7.94], [2.05, 2.42, 9.37], [7.2, 5.64, 9.75], [3.97, 0.41, 9.82], [4.0, 4.55, 10.48], [3.91, 8.17, 10.68], [5.93, 2.49, 10.97], [7.14, 7.91, 12.36], [2.82, 2.25, 12.57], [2.71, 5.76, 12.83], [5.82, 1.12, 13.52], [5.76, 4.69, 13.54], [4.71, 7.81, 13.86], [3.25, 4.45, 16.13], [8.06, 7.47, 15.63], [5.01, 2.15, 16.28], [4.94, 6.65, 16.43], [1.87, 1.4, 15.99], [6.71, 4.42, 16.49], [4.98, 6.33, 29.25], [3.41, 8.55, 29.1], [4.98, 8.55, 27.19], [3.41, 6.33, 27.12], [4.98, 6.33, 25.0], [3.4, 8.55, 24.98], [4.97, 8.54, 22.89], [3.41, 6.33, 22.89], [4.98, 6.3, 20.72], [3.4, 8.55, 20.78], [4.97, 8.48, 18.71], [3.38, 6.34, 18.74], [8.13, 6.33, 29.25], [6.55, 8.55, 29.1], [8.12, 8.55, 27.19], [6.55, 6.33, 27.12], [8.12, 6.33, 25.0], [6.55, 8.55, 24.98], [8.12, 8.56, 22.89], [6.55, 6.33, 22.89], [8.12, 6.33, 20.75], [6.55, 8.54, 20.78], [8.12, 8.59, 18.71], [6.56, 6.37, 18.73], [1.85, 1.9, 29.25], [6.56, 4.12, 29.1], [1.84, 4.12, 27.19], [6.56, 1.9, 27.12], [1.84, 1.9, 25.0], [6.56, 4.12, 24.98], [1.84, 4.11, 22.88], [6.56, 1.9, 22.89], [1.84, 1.9, 20.75], [6.56, 4.12, 20.75], [1.89, 4.11, 18.68], [6.55, 1.89, 18.73], [4.99, 1.9, 29.25], [3.42, 4.12, 29.1], [4.99, 4.12, 27.19], [3.42, 1.9, 27.12], [4.99, 1.9, 25.0], [3.41, 4.12, 24.98], [4.99, 4.12, 22.89], [3.42, 1.9, 22.89], [4.99, 1.94, 20.72], [3.42, 4.12, 20.77], [4.94, 4.13, 18.54], [3.44, 1.9, 18.74]], "largest_force_eV_per_A": 0.028}, "run_times": ["structure search with the learned potential PET-MAD and D3 (72 atoms): 106 s on 16 vCPUs (AMD EPYC).", "r²SCAN+rVV10 relaxation of a slab in our DFT code, 7 runs (24 to 72 atoms): 26 to 285 s each on 16 vCPUs (AMD EPYC, Intel Xeon).", "r²SCAN+rVV10 single point of a slab in our DFT code, 7 runs (24 to 72 atoms): 28 to 196 s each on 16 vCPUs (AMD EPYC, Intel Xeon)."]}